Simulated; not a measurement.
{"formula": "SrAuSi3", "space_group": "I4mm", "property": "relaxed structure and ground state", "method": {"name": "PBE0", "program": "dft", "in_general": "The crystal is relaxed with density functional theory in a plane-wave PAW code, using PBE0, a hybrid functional with a quarter of exact exchange, with spin. DFT starts from a learned potential's guess (PET-MAD or PET-OMat) where that lies near the starting structure, and from the starting structure too where the guess goes far. A few collinear magnetic orders are tried wherever a moment survives, and the relaxation keeps the starting symmetry unless such an order lowers it. All this is at 0 K, for perfectly ordered crystals, without zero-point energy, spin–orbit coupling, a Hubbard U or long-range dispersion forces. Here r²SCAN relaxes each crystal first and searches its magnetic orders. PBE0 then relaxes it again on a coarser k-mesh, and its energy is corrected to the usual mesh by the change that r²SCAN shows between the two. In HSE06, where we tested it, that leaves an error of about 2 meV per atom in an insulator, and up to 20 in a metal. Where both functionals give a crystal no moments and a gap of over 0.15 eV, and r²SCAN shows that the coarser mesh displaces its structure, that is corrected in the same way."}, "notes": ["PBE0 began from r²SCAN's result, and ran on a coarser k-mesh. Its energy is corrected to the usual mesh by the change that r²SCAN shows between the two, which in a metal leaves it uncertain by 5 to 20 meV per atom."], "values": {"volume_Å3_per_atom": 19.33, "density_g_per_cm3": 6.34, "formation_energy_eV_per_atom": -0.329, "band_gap_eV": 0.0, "magnetic_order": "none"}, "structure": {"cell": {"a": 4.397, "c": 9.999}, "sites": [["Sr", "2a", 0, 0, 0], ["Au", "2a", 0, 0, 0.3646], ["Si", "2a", 0, 0, 0.6167], ["Si", "4b", 0, 0.5, 0.2407]], "relaxed_in": "PBE0", "starting_structure": "a calculated one from the Materials Project", "before_relaxation": {"space_group": "I4mm", "cell": {"a": 4.428, "c": 9.91}, "sites": [["Sr", "2a", 0, 0, 0], ["Au", "2a", 0, 0, 0.3658], ["Si", "2a", 0, 0, 0.6205], ["Si", "4b", 0, 0.5, 0.2432]]}}, "notes_on_the_results": {"notes": ["Relaxed SrAuSi₃: space group I4mm, 5 atoms in the primitive cell, 19.33 Å³ per atom, 6.34 g/cm³", "Neighbours: Sr has 12 Si (4 at 3.26, 4 at 3.32 and 4 at 3.40 Å) and 4 Au at 3.39 Å [1 more Si at 3.83 Å]. Au has 5 Si at 2.52 Å and 4 Sr at 3.39 Å. Si1 has 1 Au at 2.52 Å, 4 Si at 2.52 Å and 4 Sr at 3.32 Å [1 more Sr at 3.83 Å]. Si2 has 2 Au at 2.52 Å, 2 Si at 2.52 Å and 4 Sr (2 at 3.26 and 2 at 3.40 Å) [4 more Si at 3.11 Å].", "Formation energy: −0.329 eV per atom, from fcc Sr (space group Fm-3m), fcc Au (space group Fm-3m) and Si (space group Fd-3m).", "Magnetism: no moments.", "r²SCAN had relaxed the crystal to 19.41 Å³ per atom.", "Band gap (PBE0): none, so it is a metal."]}, "run_times": {"this_calculation": ["r²SCAN single point, 6 runs (5 atoms): from 4 s (147 k-points) to 9 s (400 k-points, spin-polarised, light settings) on 4 vCPUs (AMD EPYC), summing to 44 s.", "r²SCAN relaxation (5 atoms, 400 k-points, 4 steps): 11 s on 4 vCPUs (AMD EPYC).", "PBE0 relaxation (5 atoms, 147 k-points, 4 steps): 15 min on 16 vCPUs (AMD EPYC).", "Together these used 4.0 vCPU-hours."]}}